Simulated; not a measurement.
{"formula": "Ag2InAlO4", "space_group": "P-3m1", "property": "point defect", "of": {"defect": "N on O's site", "site": ["O", "2d", "1/3", "2/3", 0.094]}, "method": {"name": "r²SCAN supercell at one k-point, searched from several starting structures in PBEsol, corrected for its size, and set against HSE06's band edges", "program": "VASP 6.6.1, with our DFT code for the band edges and the permittivity, and pydefect 0.10.1 for the correction", "known_error": "Twenty-four acceptors' levels were 0.26 eV from measured ones on average, and mostly too deep, and localised holes were up to 0.8 eV too deep; formation energies were 0.5 eV off for Schottky and Frenkel pairs, nearly all in halides, and a like calculation of neutral oxygen vacancies was 0.8 eV off."}, "notes": ["Charges from +1 to −1 were calculated, in a supercell of 96 atoms whose images lie 10.6 Å apart. There, at one mean-value k-point, away from Γ, VASP relaxed nine defect structures with PBEsol, and then, with r²SCAN, the best at each charge that the defect held. A relaxation stops, often at its first step in the second functional, once it is predicted to gain under 4 meV more in the first or 8 meV in the second, and that gain is counted. One that runs out of steps may have up to 50 meV left. The size correction (after Kumagai and Oba) uses a static permittivity of 7.8 to 10.8 by axis. Of two sites it is on the one that is lowest at a charge of −1, by 0.25 eV in PBEsol. Its other charges were started only there, and on another site its levels may differ.", "Only the nearest neighbours are listed, so longer bonds may be left out.", "The remaining notes are on the crystal's structure and ground state.", "r²SCAN puts Cu's and Ag's filled d levels too high, so such a compound's gap is typically 0.8 to 1.5 eV too narrow, and can close."], "caution": "Some of these results are doubtful; see the notes after them.", "structure": {"cell": {"a": 3.071, "c": 12.557}, "sites": [["Ag", "2d", "1/3", "2/3", 0.2604], ["In", "1a", 0, 0, 0], ["Al", "1b", 0, 0, 0.5], ["O", "2d", "1/3", "2/3", 0.094], ["O", "2d", "1/3", "2/3", 0.4279]], "relaxed_in": "r²SCAN", "starting_structure": "a calculated one from the Open Quantum Materials Database"}, "values": {"host_band_gap_eV": 2.04, "stable_charges": [0, -1], "further_charges_may_be_stable": true, "transition_levels": [{"charges": "0/-1", "above_valence_band_eV": 0.81, "below_conduction_band_eV": 1.24, "kind": "hole localised at the defect"}], "formation_energy_with_fermi_level_at_valence_band_top_eV": {"0": 5.24, "-1": 6.04}, "formation_energy_with_fermi_level_in_mid_gap_eV": 5.02, "growth_for_these_energies": {"chemical_potentials_from_elements_at_0_K_eV": {"N": -1.03, "O": -0.69}, "in_equilibrium_with": ["the phases into which the crystal would decompose, in its place", "elemental Ag", "N₂ gas at 1000 K and 1 bar", "solid AgInO₂ from the Materials Project", "solid In₂O₃ from the Materials Project"]}, "unpaired_electrons": {"0": 1, "-1": 0}}, "ground_state": {"method": "r²SCAN", "program": "our DFT code", "energy_above_hull_meV_per_atom": 96, "magnetic_order": "none"}, "notes_on_the_results": {"notes": ["Aligned by the mean electrostatic potential, HSE06's valence-band top lies 0.69 eV below r²SCAN's, and its conduction-band bottom 0.20 eV above r²SCAN's, whose gap is 1.15 eV with the supercell's settings. Unless it is said below, a deep level stays put while those edges move, so its depth changes by that edge's shift.", "At the level (0/−1) the hole is localised on a single N (one with 1 Ag and 3 In neighbours). Its energy is taken from the orbital that it empties, in the distorted cell with that orbital filled, since r²SCAN would spread it out, and moves with the valence-band top from r²SCAN to HSE06. In our tests holes that spread this far over their neighbours came out 0.2 to 0.3 eV too deep in a cell of the usual size. It isn't known whether the defect can turn positive, since no starting structure put a second hole into the first one's distortion.", "At a charge of −1, it has 1 Ag at 2.02 Å and 3 In at 2.10 Å, where O had 1 Ag at 2.09 Å and 3 In at 2.13 Å. At a charge of 0 the defect has the localised hole. 41% of its orbital is on one N, with 12% on one Ag and 6% on one In nearby. The N's bond to Ag, of 2.02 Å, shortens by 0.02 Å, and its 3 bonds to In, of 2.10 Å, lengthen by between 0.04 and 0.09 Å.", "By these energies the crystal can't form from O₂ at 1000 K and 1 bar (−1.10 eV for O), so, of the growths that its competing phases allow, the one that needs the least of that gas is taken, whether or not it is the best. These energies put the crystal 96 meV per atom above its competing phases of other formulas, so it is taken as level with them, which narrows the chemical potentials' range or fixes them.", "The following capture's numbers are only for information, and aren't settled, since the carrier is loosely trapped, and in GaN such a one's emission came out 0.8 eV too low. At a charge of 0 the defect can capture an electron from the conduction-band bottom, which frees 1.24 eV. The atoms then move, by 1.9 amu^½ Å in mass-weighted distance, and give 0.40 eV to phonons, so the emission peaks at 0.84 eV. Of that relaxation, 0.15 eV is the correction for the cell's size, mostly for the ions' polarisation beyond it. The motion and its forces are only those within the cell. By the forces that set off that motion, the phonons' mean energy is 57 meV, and so the Huang–Rhys factor is 6.9. That makes the band 0.35 eV wide at half its height in the cold, and 0.40 eV at 300 K. The two states' parabolas cross 0.45 eV up, which is the classical barrier to capture without light. Any error in HSE06's gap passes into these energies.", "No growth is in equilibrium with so unstable a crystal. Its own atoms' chemical potentials are on average 0.10 eV higher than those that are used, and one element's may be many times that, which would shift the formation energies, but not the levels."]}, "run_times": {"this_property": ["Our DFT code, r²SCAN single point (8 atoms, 144 k-points): 8 s on 4 vCPUs (Intel Xeon).", "Our DFT code, HSE06 single point with band energies (8 atoms, 225 k-points, bands at 2 k-points): 27 s on 16 vCPUs (AMD EPYC).", "Our DFT code, r²SCAN single point with band energies (8 atoms, 225 k-points, bands at 4 k-points): 9 s on 4 vCPUs (Intel Xeon).", "Our DFT code, r²SCAN DFPT Γ-point phonons, permittivity and Born charges with their ground state (8 atoms, 225 k-points, further k-points of its own for the field's response): 31 s on 16 vCPUs (AMD EPYC).", "pydefect, finite-size charge corrections, 15 runs: 2 to 3 s each on 4 vCPUs (AMD EPYC), summing to 43 s.", "Its runs, timed or not, include those on the perfect crystal, and any on an element, but not those behind its hull of competing phases."]}}